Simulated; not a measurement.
{"film": "amorphous In–Ga–Zn oxide (In:Ga:Zn = 3:2:1)", "defect": "one added H", "method": "Plane-wave PAW DFT in VASP 6.6.1, with the potentials In_d, Ga_d_GW, Zn, O and H, at 450 eV, in a periodic amorphous cell of about 72 metal atoms, made self-consistent at the one k-point (¼, ¼, ¼). Each run begins with a rough one in PBEsol, which in a charged cell gives a BRMIX warning, as it starts from neutral atoms. Every run is a single point at a structure that r²SCAN relaxed in our DFT code, in a cell that a learned potential had quenched. A defect's structure is a minimum from a search about one site. It needn't be the lowest there, nor its charge the stable one. The cell has one defect for about 100 O, and a uniform background cancels any charge. Its O are matched to the perfect film's by the least movement, which also names any vacant site, and a distance from the defect is from the nearest of that site and its H. r²SCAN and LAK are meta-GGAs, and HSE06 is a screened hybrid. A quadrupole coupling, as NMR sees it, is C_Q = eQV_zz/h, where V_zz is the largest principal value in size of the electric field gradient at the nucleus, with the atoms at rest and no spin. η is that tensor's asymmetry, from 0 to 1, and near 1 the sign of C_Q means little. Q is 2.85783 for ²H, −25.58 for ¹⁷O, 772 for ¹¹⁵In, 107 for ⁷¹Ga and 122 for ⁶⁷Zn, in mb (Pyykkö, Mol. Phys. 116, 1328, 2018), the last good to 8%. The cores are frozen, so their polarisation is left out. The atoms described are any H, any hydroxyl's O, the nearest metal to any H on metal and, where electrons are trapped, the nearby metal or pair of metals whose spheres gain most s electrons in r²SCAN. Beside an H, those must also match the metals that hold the electrons in our DFT code. If that leaves no O or no metal, the most changed one is added, which is that within 4 Å whose 1s level the defect moves most, up or down. In, Ga and Zn count as bonded to O within 2.65, 2.35 and 2.5 Å, and to H within 2.45, 2.2 and 2.25, and H to O within 1.3.", "film's_making": "The film is modelled by 8 cubic, periodic and stoichiometric cells of 174 atoms, with no surface and no hydrogen of their own. A learned potential cooled each from a melt, at 10 K/ps from 1,900 to 700 K, at no pressure. r²SCAN relaxed the cells to zero pressure, though a cube keeps a shear stress of about 1 GPa, and aged them: it put a vacancy (neutral, and +2) or a proton at each O, or a hydride beside each metal atom, relaxed, undid that and relaxed again, and kept any form that was over 0.04 eV lower with no O–O or metal–metal bond. A wider search can still find lower ones. A sputtered or ALD film isn't made so, and its structure may differ.", "known_errors": "Against PySCF's r²SCAN with all electrons in 11 small molecules, the gradients at In, Ga and Zn were on average 10 to 12% too small with the usual potentials, and 2 to 4% with semicore ones, which free the next s and p shells. With either they were about 4% too small at O, and 3% too large at H. In four cells of amorphous InGaZnO₄, semicore potentials raised In's by 10%, Ga's by 9% and Zn's by 4%. No value here is corrected for that. In five defects' cells with the usual potentials, a cutoff of 600 eV or four k-points moved an element's in r²SCAN by under 1% on average. No larger cell was tried, and no second code has repeated a film.", "lab_check": "Against seven measured couplings of Zn, Ga and O in crystalline oxides and hydroxides, r²SCAN's median miss was 20%, which misses our bar of 15%, LAK's 20% and HSE06's 18%. r²SCAN's were 20 to 26% too small at three Ga, 43% at the one Zn, and up to 17% too large at three O. With semicore potentials, which we tried afterwards, its median miss was 18%. We found none at In or H, or in a film.", "series": "Quadrupole couplings: added H atoms in amorphous In–Ga–Zn oxide (In:Ga:Zn = 3:2:1)", "cell": {"name": "cell 3, site 121", "atoms_with_no_defect": "In36 Ga24 Zn12 O102", "side_Å": 12.99, "film's_density_g/cm³": 6.15}, "charge": "+1", "hydrogen_is": "a hydroxyl", "atoms_within_4_Å_of_the_defect_or_described_below,_by_their_numbers_in_this_cell,_xyz_in_Å": "H 174: 0.00 0.00 0.00; O 101: 0.30 -0.49 -0.78; O 75: 0.02 2.08 1.35; Ga 47: -1.22 -1.79 -1.23; In 12: 0.96 1.07 -2.22; O 105: 2.61 -0.48 0.75; O 110: -2.51 -0.47 -1.18; O 117: -0.72 2.21 -1.60; In 25: 2.09 1.60 1.04; O 121: -2.33 -0.29 1.75; O 142: -1.04 -2.81 0.34; In 34: 2.30 -1.83 -0.91; O 81: 2.33 2.04 -0.99; In 11: 1.68 -1.49 2.43; O 145: 1.46 0.64 3.01; O 90: 0.14 -2.42 -2.46; O 100: 1.68 -3.01 0.79; In 5: -1.19 3.33 0.21; Zn 70: -2.72 1.42 -1.81; Ga 37: -3.53 -0.57 0.38; Ga 46: -0.05 1.86 3.22; In 24: -1.97 -2.29 2.22; O 167: 2.56 -0.57 -2.73; O 129: -0.01 -0.16 -3.87; O 164: -0.07 -2.25 3.28", "nuclei": [{"nucleus": "²H of atom 174", "is": "a hydroxyl's H", "neighbours_(and_how_many_O_each_metal_has)": "nearest O at 0.972 and 2.48 Å; its O has Ga at 2.04 Å (5 O), In at 2.22 Å (6 O), In at 2.41 Å (6 O)", "C_Q_MHz": {"r²SCAN": 0.28, "LAK": 0.28, "HSE06": 0.282}, "η": {"r²SCAN": 0.04, "LAK": 0.05, "HSE06": 0.04}}, {"nucleus": "¹⁷O of atom 101", "is": "a hydroxyl's O", "neighbours_(and_how_many_O_each_metal_has)": "Ga at 2.04 Å (5 O), In at 2.22 Å (6 O), In at 2.41 Å (6 O); H at 0.972 Å", "from_the_defect_Å": 0.97, "in_the_perfect_film": "Ga at 1.90 Å (5 O), In at 2.10 Å (6 O), In at 2.15 Å (6 O)", "moved_from_there_Å": 0.22, "in_the_perfect_film_in_r²SCAN": {"C_Q_MHz": 3.64, "η": 0.37}, "C_Q_MHz": {"r²SCAN": -6.66, "LAK": -6.95, "HSE06": -6.63}, "η": {"r²SCAN": 0.53, "LAK": 0.47, "HSE06": 0.54}}, {"nucleus": "¹¹⁵In of atom 34", "is": "the most changed metal within 4 Å", "neighbours": "O at 2.11, 2.16, 2.17, 2.23, 2.39 and 2.41 Å; nearest metal Ga at 3.06 Å", "from_the_defect_Å": 3.08, "in_the_perfect_film": "O at 2.12, 2.15, 2.18, 2.21, 2.26 and 2.49 Å; nearest metal Ga at 3.09 Å", "moved_from_there_Å": 0.07, "in_the_perfect_film_in_r²SCAN": {"C_Q_MHz": 221, "η": 0.92}, "C_Q_MHz": {"r²SCAN": 299, "LAK": 298, "HSE06": 313}, "η": {"r²SCAN": 0.54, "LAK": 0.54, "HSE06": 0.55}}], "other_atoms_within_4_Å": {"columns": "the atom (and its neighbours), its distance from the defect in Å, C_Q in MHz in the perfect film in r²SCAN, the same here in r²SCAN, LAK and HSE06, and η here in r²SCAN", "rows": ["O 75 (In2Ga) 2.48 5.99 5.27 4.87 5.53 0.02", "Ga 47 (5 O) 2.49 12.1 -13.7 -14.0 -14.5 0.21", "In 12 (6 O) 2.64 -134 -61 -60 -65 0.66", "O 105 (In4) 2.75 -2.60 -2.67 -2.56 -2.78 0.45", "O 110 (Ga2Zn) 2.82 5.66 5.67 5.33 5.87 0.33", "O 117 (In3Zn) 2.82 -2.42 -2.50 -2.33 -2.67 0.75", "In 25 (5 O) 2.83 -100 112 109 120 0.79", "O 121 (InGa2) 2.93 4.06 3.69 3.40 3.85 0.11", "O 142 (InGa2) 3.02 5.36 5.15 4.84 5.35 0.50", "O 81 (In3) 3.25 5.51 5.77 5.29 6.06 0.42", "In 11 (6 O) 3.31 255 228 -226 240 1.00", "O 145 (In2Ga2) 3.40 2.50 -2.29 -2.17 -2.37 0.89", "O 90 (InGa2) 3.45 -4.78 -4.53 -4.35 -4.64 0.79", "O 100 (In2Ga) 3.54 4.09 4.54 4.30 4.69 0.31", "In 5 (5 O) 3.55 -269 -257 -256 -271 0.73", "Zn 70 (5 O) 3.56 7.8 -6.7 -6.9 -7.1 0.78", "Ga 37 (4 O) 3.59 -13.6 -15.0 -15.1 -15.7 0.79", "Ga 46 (5 O) 3.72 19.1 18.2 18.3 18.5 0.81", "In 24 (6 O) 3.75 -238 -244 -243 -258 0.41", "O 167 (In2Ga2) 3.78 -4.01 -3.77 -3.62 -3.89 0.46", "O 129 (InGaZn2) 3.87 -2.65 -2.45 -2.37 -2.50 0.34", "O 164 (In3Zn) 3.98 -2.29 -2.38 -2.20 -2.54 0.56"]}, "run_times": ["r²SCAN ground state, with core levels and field gradients, in VASP, 2 runs (174 to 175 atoms): 846 to 928 s each on 16 vCPUs (AMD EPYC).", "LAK ground state, with core levels and field gradients, in VASP (175 atoms): 635 s on 16 vCPUs (Intel Xeon).", "HSE06 ground state, with core levels and field gradients, in VASP (175 atoms): 4,133 s on 16 vCPUs (AMD EPYC)."]}